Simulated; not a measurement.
{"title": "O in place of As, by its depth in AlAs(110)", "sort": "surface segregation", "process": "epitaxy on AlAs from the vapour, or its doping, pretreatment or contamination", "equation": "O (deep) + As (shallow) → O (shallow) + As (deep)", "surface": "AlAs(110): unreconstructed, and the face of cleavage rather than the usual one of growth. It is clean.", "series": [{"series": "surface segregation, as the dopant changes (its sublattice: anion sites; crystal: AlAs; face: (110); cover: none)", "what_changes": "the dopant", "here": "O"}, {"series": "surface segregation, as the crystal changes (dopant: O; its sublattice: anion sites; face: (110); cover: none)", "what_changes": "the crystal", "here": "AlAs"}], "method": {"slab": "The slab has 9 atomic layers, and was built at the bulk's r²SCAN+rVV10 lattice constants. Its lowest layer is held, as is the underside's ending of H. The top's reconstruction and cover were chosen, and weren't tested against others. The dopant was relaxed from the lattice's sites, and from those with four neighbours in the lattice also with one bond stretched. No other form, such as an interstitial, was searched for. For this record DFT relaxed all but the 24 held atoms of the slab's 120 (Al₅₄As₅₃H₁₂O), in a periodic cell of 12.02 by 11.33 Å at 90° (1.36 nm²) that is 30 Å high.", "dft": "Plane-wave PAW DFT in our DFT code, with a cutoff of 540 eV (around which the plane waves fade out), a 2×2 mesh of k-points shifted from Γ by 0.5 and 0.5 of a step, Gaussian smearing of 0.02 eV and a dipole correction. Structures were converged on r²SCAN+rVV10's own forces, to 0.03 eV/Å unless a doubt says otherwise, by our optimiser, in which a learned potential only chooses the next point. Each energy is then a single point with a search for lower electronic states, magnetic ones included. The values in HSE06-D3(BJ), rev-vdW-DF2 and RPBE are such single points on r²SCAN+rVV10's structures, and not those methods' own minima or saddles. RPBE has no dispersion term, so can put a state that dispersion binds, as it does a large adsorbed molecule, far too high.", "search": "Each slab was relaxed by DFT from the built lattice, with no search for rebuilt forms, so a lower form may exist.", "warnings": "The optimiser's points go through the program's interface for dynamics, which can warn of a trajectory's energy whenever the search jumps to an unrelated structure. A real change of electronic state at a given structure shows against its single point, and is then listed as a doubt."}, "known_errors": ["This sort of step missed our check against measurements. Against 6 measured segregation enthalpies on Si(001) and Ge(001), r²SCAN+rVV10 was off by 0.29 eV on average (53% of their mean size), and too low in 4. On the same structures the error was 0.30 eV (53%) in HSE06-D3(BJ), 0.26 eV (47%) in rev-vdW-DF2, 0.28 eV (51%) in RPBE. Of 9 differences over 0.3 eV between those cases, r²SCAN+rVV10 had the right sign in 8, and was off by 0.39 eV (72%) on average. The references are all one laboratory's, from growth that may not have reached equilibrium, and no compound was checked.", "On our structures, mostly of non-metals, VASP's single points repeated 133 of r²SCAN+rVV10's barriers to 0.008 eV on average (1% of their mean size), and 159 reaction energies to 0.012 eV (1%). A finer k-mesh moved such values by under 0.01 eV on average (under 1%), and by 0.17 eV at most.", "Segregation energies can depend more on the k-mesh than that average, where the dopant gives a carrier. A dopant can also give its carrier to the surface's own states, and its energy then needn't have levelled off by the deep reference's layer.", "Energies are electronic ones, extrapolated to no smearing, with no zero-point, thermal or entropy terms and no spin–orbit coupling. They hold for this slab and coverage, and the slab's size wasn't varied for this case."], "doubts": ["Some of these results are doubtful; see the notes after them."], "values": [{"quantity": "segregation energy to the top atomic layer", "definition": "The neutral slab's energy with the O atom there, less that with it in the sixth atomic layer, so it's negative where the shallower site is favoured. There is one O atom to 136 Å² of the face, so neither state is the dilute bulk's.", "eV": {"r²SCAN+rVV10": -1.12, "HSE06-D3(BJ)": -1.12, "rev-vdW-DF2": -1.07, "RPBE": -1.08}, "agreement": "The slab's 3 methods with dispersion agree on the sign, and span 0.05 eV, or 4% of r²SCAN+rVV10's value. RPBE, without dispersion, has the same sign as r²SCAN+rVV10."}, {"quantity": "segregation energy to the second atomic layer", "definition": "As for the value before, at this site.", "eV": {"r²SCAN+rVV10": -0.67, "HSE06-D3(BJ)": -0.69, "rev-vdW-DF2": -0.6, "RPBE": -0.78}, "agreement": "The slab's 3 methods with dispersion agree on the sign, and span 0.09 eV, or 13% of r²SCAN+rVV10's value. RPBE, without dispersion, has the same sign as r²SCAN+rVV10."}, {"quantity": "segregation energy to the third atomic layer", "definition": "As for the value before, at this site.", "eV": {"r²SCAN+rVV10": 0.0, "HSE06-D3(BJ)": -0.02, "rev-vdW-DF2": 0.02, "RPBE": 0.03}, "agreement": "The slab's 3 methods with dispersion lie on both sides of zero, and span 0.04 eV."}, {"quantity": "segregation energy to the fourth atomic layer", "definition": "As for the value before, at this site.", "eV": {"r²SCAN+rVV10": 0.01, "HSE06-D3(BJ)": 0.12, "rev-vdW-DF2": -0.1, "RPBE": -0.24}, "agreement": "The slab's 3 methods with dispersion disagree on the sign, and span 0.22 eV."}], "states": {"about": "All of these are r²SCAN+rVV10's, unless a key names another method. An atom's number is its place in the cell, and a bonded neighbour is any atom within about 1.3 times the sum of the covalent radii, which at a saddle can be a mere contact. Atoms' moments are Hirshfeld's. A slab's gap and edges are those of the whole thin slab at its k-points, surface states and underside included, so they aren't the material's own. Those points omit Γ, so they can overstate even the slab's gap, and serve only to compare states. The dipole is the whole cell's, and is positive where its positive end is on top.", "each": [{"state": "O in the top atomic layer", "formula": "Al₅₄As₅₃H₁₂O", "forms_relaxed_by_dft": 1, "bonded_neighbours_Å": {"O4": "Al16 1.83, Al8 1.88, Al7 1.89"}, "bader_charges_e": {"O4": -1.86}, "moments_muB": {"cell": 1.0, "Al7": 0.33, "Al8": 0.28}, "gap_eV": {"r²SCAN+rVV10": 0.91, "HSE06-D3(BJ)": 1.11}, "band_edges_from_the_vacuum_eV": {"r²SCAN+rVV10": {"highest_filled": -4.87, "lowest_empty": -3.96}, "HSE06-D3(BJ)": {"highest_filled": -4.89, "lowest_empty": -3.78}}, "dipole_e_Å": 0.07, "positions_Å": "O4 2.02 4.18 22.49; Al7 0.43 5.13 22.91; Al8 3.60 5.11 22.88; Al16 2.00 2.83 21.25"}, {"state": "O in the second atomic layer", "formula": "Al₅₄As₅₃H₁₂O", "forms_relaxed_by_dft": 2, "bonded_neighbours_Å": {"O20": "Al8 1.84, Al32 1.89, Al22 1.91"}, "bader_charges_e": {"O20": -1.81}, "moments_muB": {"cell": 1.0, "Al3": 0.21, "Al23": 0.21}, "gap_eV": {"r²SCAN+rVV10": 0.69, "HSE06-D3(BJ)": 0.83}, "band_edges_from_the_vacuum_eV": {"r²SCAN+rVV10": {"highest_filled": -4.89, "lowest_empty": -4.2}, "HSE06-D3(BJ)": {"highest_filled": -4.91, "lowest_empty": -4.07}}, "dipole_e_Å": -0.05, "positions_Å": "Al8 3.82 5.47 22.39; O20 3.52 6.63 21.00; Al22 2.26 8.05 21.19; Al32 3.86 5.70 19.40"}, {"state": "O in the third atomic layer", "formula": "Al₅₄As₅₃H₁₂O", "forms_relaxed_by_dft": 2, "bonded_neighbours_Å": {"O28": "Al40 1.88, Al32 1.90, Al16 1.91"}, "bader_charges_e": {"O28": -1.82}, "moments_muB": {"cell": 1.0, "Al31": 0.38}, "gap_eV": {"r²SCAN+rVV10": 0.76, "HSE06-D3(BJ)": 0.96}, "band_edges_from_the_vacuum_eV": {"r²SCAN+rVV10": {"highest_filled": -4.75, "lowest_empty": -3.99}, "HSE06-D3(BJ)": {"highest_filled": -4.81, "lowest_empty": -3.84}}, "dipole_e_Å": 0.03, "positions_Å": "Al16 2.10 2.96 20.83; O28 2.56 3.78 19.16; Al32 3.77 5.25 19.20; Al40 2.16 2.89 17.56"}, {"state": "O in the fourth atomic layer", "formula": "Al₅₄As₅₃H₁₂O", "forms_relaxed_by_dft": 2, "bonded_neighbours_Å": {"O44": "Al56 1.90, Al47 1.92, Al46 1.92"}, "bader_charges_e": {"O44": -1.82}, "moments_muB": {"cell": 1.0, "Al32": 0.35}, "gap_eV": {"r²SCAN+rVV10": 0.66, "HSE06-D3(BJ)": 0.83}, "band_edges_from_the_vacuum_eV": {"r²SCAN+rVV10": {"highest_filled": -4.83, "lowest_empty": -4.18}, "HSE06-D3(BJ)": {"highest_filled": -4.86, "lowest_empty": -4.03}}, "dipole_e_Å": -0.02, "positions_Å": "O44 4.01 7.34 16.74; Al46 2.35 8.21 17.14; Al47 5.67 8.21 17.14; Al56 4.01 5.89 15.51"}, {"state": "O in the sixth atomic layer", "formula": "Al₅₄As₅₃H₁₂O", "forms_relaxed_by_dft": 2, "bonded_neighbours_Å": {"O68": "Al80 1.90, Al56 1.90, Al70 1.90"}, "bader_charges_e": {"O68": -1.83}, "moments_muB": {"cell": 1.0, "Al71": 0.39}, "gap_eV": {"r²SCAN+rVV10": 0.76, "HSE06-D3(BJ)": 0.98}, "band_edges_from_the_vacuum_eV": {"r²SCAN+rVV10": {"highest_filled": -4.76, "lowest_empty": -4.0}, "HSE06-D3(BJ)": {"highest_filled": -4.83, "lowest_empty": -3.85}}, "dipole_e_Å": 0.03, "positions_Å": "Al56 3.87 5.74 14.85; O68 3.43 6.58 13.21; Al70 2.24 8.06 13.22; Al80 3.87 5.73 11.58"}]}, "notes_on_the_results": {"doubts": ["The slab is bonded otherwise in the state “O in the top atomic layer” than in “O in the sixth atomic layer” (As68–Al71 formed), so the energy between them includes that rebuilding.", "The slab is bonded otherwise in the state “O in the second atomic layer” than in “O in the sixth atomic layer” (As68–Al71 formed, and O20–Al23 parted), so the energy between them includes that rebuilding.", "The slab is bonded otherwise in the state “O in the third atomic layer” than in “O in the sixth atomic layer” (As68–Al71 formed, and O28–Al31 parted), so the energy between them includes that rebuilding.", "The slab is bonded otherwise in the state “O in the fourth atomic layer” than in “O in the sixth atomic layer” (As68–Al71 formed, and Al32–O44 parted), so the energy between them includes that rebuilding.", "In the state “O in the second atomic layer”, O20–Al23 has opened to 3.84 Å, so the dopant doesn't have all of that site's bonds.", "In the state “O in the third atomic layer”, O28–Al31 has opened to 3.28 Å, so the dopant doesn't have all of that site's bonds.", "In the state “O in the sixth atomic layer”, O68–Al71 has opened to 3.24 Å, so the dopant doesn't have all of that site's bonds."]}, "run_times": ["r²SCAN+rVV10 relaxation in our DFT code, with the learned potential PET-MAD choosing the steps, 9 runs (120 atoms): 700 to 1,851 s each on 16 vCPUs (AMD EPYC, Intel Xeon).", "r²SCAN+rVV10 single point in our DFT code, with a search for lower electronic states, 9 runs (120 atoms): 294 to 461 s each on 16 vCPUs (AMD EPYC, Intel Xeon).", "rev-vdW-DF2 single point in our DFT code, with a search for lower electronic states, 5 runs (120 atoms): 176 to 288 s each on 16 vCPUs (AMD EPYC, Intel Xeon).", "RPBE single point in our DFT code, with a search for lower electronic states, 5 runs (120 atoms): 186 to 281 s each on 16 vCPUs (AMD EPYC).", "HSE06-D3(BJ) single point in our DFT code, with a search for lower electronic states, 5 runs (120 atoms): 543 to 1,349 s each on 32 vCPUs (AMD EPYC, Intel Xeon)."]}